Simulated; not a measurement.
{"formula": "HgMn3O7", "space_group": "R-3", "property": "band gap", "method": {"name": "HSE06, without phonons or spin–orbit coupling, but for the values that name the coupling", "program": "dft", "known_error": "In our tests on 44 magnetic insulators of 3d metals, HSE06 missed the measured gap, mostly an edge of absorption, by 0.7 eV on average, and was usually too wide."}, "notes": ["The least direct gap is taken within one spin.", "HSE06's band edges were sought on its k-mesh, at points where the ground state's bands lie at or near their edges, and where its own levels pointed to a narrower gap. So a place that symmetry doesn't fix is usually taken from those bands, and is only rough.", "Excitations within a partly filled d shell can absorb light far below this gap.", "That is with the moments along c, and is only an estimate, since a magnet's band edges may be other states in the two methods.", "Coordinates of k are in the reciprocal axes of the conventional cell.", "The remaining notes are on the crystal's structure and ground state.", "r²SCAN+U can choose the wrong magnetic order, or give one to a crystal that really has none."], "caution": "The crystal's structure or ground state is in some doubt; see the notes after the results.", "structure": {"cell": {"a": 7.576, "c": 16.209}, "sites": [["Hg", "6c", 0, 0, 0.1447], ["Mn", "18f", 0.0493, 0.2458, 0.664], ["O", "6c", 0, 0, 0.2761], ["O", "18f", 0.0441, 0.2403, 0.3934], ["O", "18f", 0.058, 0.266, 0.936]], "relaxed_in": "r²SCAN+U (U = 1.7 eV on Mn)", "starting_structure": "a guess, made by putting other elements into another crystal's structure, and relaxing or resizing it with learned potentials"}, "values": {"band_gap_eV": 2.92, "gap_type": "indirect", "valence_top_at": "zone-boundary point k = (0.5, 0, 0.5)", "conduction_bottom_at": "near k = (0.3, 0.13, 0.07)", "least_direct_gap_eV": 2.95, "least_direct_gap_at": "near k = (0.36, 0.07, 0.18)", "band_gap_with_spin_orbit_eV": 2.91, "sizes_of_the_largest_moments_within_atomic_spheres_μB": {"Mn": 2.61}}, "ground_state": {"method": "r²SCAN+U", "program": "dft", "energy_above_hull_meV_per_atom": 24, "band_gap_eV": 1.73, "band_gap_with_spin_orbit_eV": 1.72, "magnetic_order": "ferromagnetic", "kind_of_order_is_decided_in_this_method": false}, "notes_on_the_results": {"notes": ["At their nearest, the two edges' k-points lie 0.24 Å⁻¹ apart.", "Both edges belong to the majority spin.", "The gap with spin–orbit coupling is HSE06's, less the 0.01 eV that the coupling takes from the gap in r²SCAN+U on this structure.", "The remaining notes are on the crystal's structure and ground state.", "The magnetic order is undecided, since the lowest states are too close to rank with confidence.", "The gap depends on the order: in r²SCAN+U and on the same k-points, another state, with opposed spins and no net moment, has a gap that is 0.19 eV wider."]}, "run_times": {"this_property": ["HSE06 single point with band energies (22 atoms, 3×3×3 k-mesh, bands at 6 k-points, spin-polarised): 60 s on 16 vCPUs (Intel Xeon)."]}}